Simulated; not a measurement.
{"formula": "Y4Sn3", "space_group": "I-43d", "property": "optical response and colour of a metal", "method": {"name": "r²SCAN", "program": "dft", "known_error": "In our tests on 21 metals, its reflectance near 633 nm missed the measured one by 4 percentage points in the median, but by 19 to 28 in copper, TiN and AuAl₂, and in an earlier test by 38 in VN."}, "notes": ["The spectrum is that of independent particles, without local fields or spin–orbit coupling. The free electrons' damping isn't calculated, but taken as 0.1 eV. The transitions between bands are smeared by 0.1 eV, and their lifetimes, which would smooth peaks and dips, are left out.", "A reflectance is a flat surface's at normal incidence, and the colour is that of its mirror reflection in daylight. They and ε are means over polarisations. The film is free-standing and has that mean ε, and the sunlight is AM1.5G. The sphere is far smaller than the wavelength, and a value for a range is a mean over photon energy. The dip is the lowest clear local minimum from 390 to 750 nm, and its place is only rough."], "caution": "Some of these results are doubtful; see the notes after them.", "structure": {"cell": {"a": 9.3}, "sites": [["Y", "16c", 0.0699, 0.0699, 0.0699], ["Sn", "12a", 0.375, 0, 0.25]], "relaxed_in": "r²SCAN", "starting_structure": "a calculated one from the Open Quantum Materials Database"}, "values": {"unscreened_plasma_energy_of_free_electrons_eV": null, "lowest_plasmon_eV": null, "interband_onset_eV": null, "reflectance_percent": {"450 nm": 40, "550 nm": 46, "633 nm": 48, "650 nm": 48}, "permittivity_at_633_nm": {"ε1": 3.0, "ε2": 17}, "dip_in_reflectance": {"wavelength_nm": 480, "reflectance_percent": 39}, "interband_ε2": {"0.5 eV": 18, "0.75 eV": 24, "1 eV": 37, "1.25 eV": 31, "1.5 eV": 19, "2 eV": 17, "3 eV": 11, "5 eV": 8.0}, "colour_CIELAB": {"L*": 73, "a*": 1, "b*": 7, "C*": 7}, "sunlight_absorbed_by_an_opaque_piece_percent": 50, "daylight_through_a_10_nm_film_percent": 32, "absorption_of_a_small_sphere_in_water_um2_per_um3": {"400 to 700 nm": 17, "700 to 1350 nm": 5.3}, "mean_interband_ε2_from_800_to_2500_nm": 28}, "ground_state": {"method": "r²SCAN", "program": "dft", "energy_above_hull_meV_per_atom": 0, "magnetic_order": "none"}, "notes_on_the_results": {"notes": ["In this method it is a semimetal, whose few free carriers depend on how the Fermi level is smeared. Their plasma energy comes out about 0.8 eV, which is too rough to count as a value, and the plasmon gets none either.", "Up to 8 eV, the mean ε₂ of the transitions between bands has a local peak of 41 at 1.1 eV. It is already over 1 at 0.3 eV, the lowest energy that is looked at, so no onset is given.", "The absorption of a small sphere of it in water has no strong, clear peak between 0.5 and 5 eV, but rises to 56 μm² per μm³ by 5 eV. The sphere's plasmon needs ε₁ near −3.5 and a small ε₂.", "The remaining notes are on the crystal's structure and ground state.", "The ground state's bands, in r²SCAN, touch or overlap only slightly, and that functional can close a real gap."]}, "run_times": {"this_property": ["r²SCAN single point with independent-particle optics (14 atoms, 6×6×6 k-mesh, 235 bands, k·p interpolation between the k-points): 97 s on 4 vCPUs (AMD EPYC)."]}}